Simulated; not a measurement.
{"formula": "CaAuGa", "space_group": "Pnma", "property": "electric field gradients and quadrupole couplings", "method": {"name": "r²SCAN", "program": "dft", "known_error": "These runs use's own PAW data, which differ from the ground state's."}, "notes": ["The gradients are for atoms at rest. Vzz is the tensor's principal value of largest size. A coupling is the size of eQVzz/h, for the isotope's tabulated quadrupole moment Q (Stone, IAEA, INDC(NDS)-0833, 2021).", "Spin–orbit coupling is left out, which can move the gradients at and beside Au. In our tests it moved some heavy elements' by next to nothing, and Bi's in Bi₂Se₃ by over half.", "The remaining notes are on the crystal's structure and ground state.", "A real form can lie above another if it is made at high pressure or temperature. DFT can also misrank two forms, as r²SCAN puts rutile above anatase, and hcp Co above bcc."], "caution": "Some of these results are doubtful; see the notes after them.", "structure": {"cell": {"a": 7.298, "b": 4.548, "c": 7.666}, "sites": [["Ca", "4c", 0.0062, 0.25, 0.1994], ["Au", "4c", 0.2956, 0.25, 0.907], ["Ga", "4c", 0.1802, 0.25, 0.5802]], "relaxed_in": "r²SCAN", "starting_structure": "a measured one from the Crystallography Open Database"}, "values": {"sites": {"Ca": {"Vzz_1e21_V_per_m2": 0.8, "asymmetry": 0.49, "isotope": "43Ca", "quadrupole_coupling_size_MHz": 0.792, "highest_NQR_line_MHz": 0.166}, "Au": {"Vzz_1e21_V_per_m2": 19.3, "asymmetry": 0.43, "Vzz_axis": "at 82° to its shortest bond (to Ga)", "isotope": "197Au", "quadrupole_coupling_size_MHz": 256, "highest_NQR_line_MHz": 132}, "Ga": {"Vzz_1e21_V_per_m2": 6.03, "asymmetry": 0.07, "isotope": "69Ga", "quadrupole_coupling_size_MHz": 24.9, "highest_NQR_line_MHz": 12.5}}}, "ground_state": {"method": "r²SCAN", "program": "dft", "energy_above_hull_meV_per_atom": 7, "magnetic_order": "none"}, "notes_on_the_results": {"notes": ["By Löwdin's projections in the DFT code, Au's d orbitals hold 9.58 electrons, and dxy + dx²−y² − (dxz + dyz)/2 − dz² is −0.02, with z along the axis of Vzz. These counts move charge from anions to cations, so they compare only between sites with like neighbours, and to about 0.03 electron. A positive imbalance makes Vzz more positive, but uneven p orbitals, which aren't counted, often outweigh it.", "The gradient at Au is less sure than the known error says. Those of linear gold(I) were 11 to 38% too small, and those of square-planar gold(III) up to 1.9 mm/s off, most of all where the measured one is near zero.", "At Ca and Ga, a coarser mesh of k-points may change the gradient by up to a quarter, or by 0.04 × 10²¹ V/m² where it is small.", "The remaining notes are on the crystal's structure and ground state.", "The crystal lies 7 meV per atom above another structure of this formula, one built by analogy with a form of AcAuGa, in space group Imm2."]}, "run_times": {"this_property": ["r²SCAN single point with electric field gradients (12 atoms, 720 k-points): 2.0 min on 4 vCPUs (Intel Xeon).", "r²SCAN single point with electric field gradients on a coarser k-mesh as a check (12 atoms, 350 k-points): 66 s on 4 vCPUs (Intel Xeon).", "r²SCAN single point (12 atoms, 350 k-points): 14 s on 16 vCPUs (AMD EPYC).", "Together these used 16 vCPU-minutes."]}}